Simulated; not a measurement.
{"reaction": "[Cu(H₂O)₄]⁺ + C₅H₅N ⇌ [Cu(C₅H₅N)(H₂O)₂]⁺ + 2 H₂O", "what": "Binding of C₅H₅N, to give Cu(I) with 1 × pyridine, at a net charge of +1", "ligand": {"name": "pyridine", "as_a_neutral_molecule": "C₅H₅N", "SMILES_without_its_movable_protons,_and_with_its_donors_numbered": "c1cccc[n:1]1"}, "about": "An equilibrium in water at 25 °C and infinite dilution, of the sort that decides what wet etches, cleans and polishes dissolve and keep in solution. A complex here has one central atom, and is given in its lowest form found, with whatever number of bound waters that has. Ions and ligands are crossed to fill series, so many of these species would really precipitate, polymerise or react further, or form too slowly to be seen, and none of that is considered.", "series": ["Binding of C₅H₅N, to give M(I) with 1 × pyridine, at a net charge of +1", "Binding of L, with a charge of 0, to give Cu(I) with 1 × L, at a net charge of +1", "Binding of C₅H₅N, to give Cu(I) with n × pyridine, at a net charge of +1"], "method": {"solvent": "There are two models of the water, both inside a continuum. The fuller one gives each solute 12 explicit outer waters, beyond any that are bound to its centre. The other has no outer waters. The continuum has no hydrogen bonds, and hydrates small or highly charged ions too weakly, so without outer waters a reaction that neutralises charge is often too favourable by many powers of ten.", "structures": "The learned potential OrbMol-v2, with a cheap continuum and corrections from DFT, searched the number of bound waters, the donors, the protons' places, the shape and the conformation. The lowest forms were then relaxed in B3LYP-D4 by PySCF, in C-PCM water with SMD's radii, with def2-SVP on H to F, def2-TZVP on heavier atoms (less the main groups' f functions), and diffuse functions on N, chalcogens and halogens. They were ranked by their free energy in ωB97M-V, the main method, less 8 kJ/mol for each bound water, which is our estimate of its gain from outer waters. The lowest was given outer waters, as were any close second and any likely form with one or two more bound waters, which may last only among outer ones. The lowest of those was then taken, by that method and the potential's vibrations, or by DFT's own where those were in doubt. It's used in every method. The model with no outer waters uses the form from which that cluster was begun, which needn't be its own lowest. Except under its clusters, a species is described below as it is with no outer waters.", "outer_waters": "The learned potential searched about 250 arrangements of the outer waters on that form, and B3LYP-D4 relaxed the whole of the likeliest cluster in which the solute keeps its protons and ligands. Its vibrations are from one-sided differences of DFT's forces, less the potential's estimate of their anharmonic error. A solute X has the chemical potential of X(H₂O)₁₂, less that of (H₂O)₁₂ at a twelfth of the liquid's concentration. One minimum so stands for the liquid's many arrangements. Bound waters may come off as it relaxes, which leaves more than 12 outer ones, and those further ones are subtracted at water's own chemical potential. The solute's conformation isn't searched again among the waters, so it may keep an inner hydrogen bond that they would really open. A free ligand, or an ion with only water's ligands, usually has the mean of two or three independent searches. Any CCSD(T) value with outer waters is ωB97M-V's, plus what CCSD(T) changes in the reaction without them, in which each proton is for this counted as H₃O⁺ less H₂O. There is none if a species has another form among the waters.", "free_energies": "All methods share the terms for nuclear motion: a rigid rotor with B3LYP-D4's unscaled harmonic vibrations, from differences of its forces, with Grimme's free-rotor entropy for modes under about 100 cm⁻¹. Small imaginary wavenumbers, which waters' nearly free turns often give, count as real. The terms include the spin's multiplicity and the symmetry number, which for a complex and its clusters is that of its donors on the nearest ideal polyhedron, halved if it's chiral and its ligand isn't. A linear complex has the whole molecule's, if that is larger. Other forms, conformers and orbital degeneracy aren't counted. Solutes are at 1 mol/L, and water is the pure liquid.", "energies": "Final energies are single points by PySCF, in the def2-TZVPD basis with density fitting, in SMD's continuum of water at 25 °C, with SMD18's radii for Br and I and at least 2 Å for each metal. Elements past Kr have def2's scalar-relativistic core potentials, and there is no other relativity, no spin–orbit coupling and no counterpoise correction. The second continuum is C-PCM, with 1.2 times the van der Waals radii (1.32 Å for H, and at least 2.4 Å for metals) and no surface tensions. The values in a vacuum are on the same structures. There most ions with two or more negative charges don't bind their last electrons, which only the basis holds in. CCSD(T) is a composite estimate of its basis limit in a vacuum, with ωB97M-V's solvation energy added: Hartree–Fock in quadruple zeta, MP2's correlation extrapolated from triple and quadruple zeta (both by PySCF), and Psi4's DLPNO-CCSD(T) less its local MP2 in triple zeta, with its normal cut-offs, but for a tight one on pairs and looser ones on triples. The bases are jun-cc-pV(n+d)Z for H, B to F and Al to Cl, cc-pwCVnZ for the d block, and aug-cc-pwCVnZ less its highest diffuse shell for the heavier p block, with core potentials from Cu on. The d block's outer cores and the heavier p block's d shells are correlated, and other cores are frozen. On 14 small reactions of ours, the local approximation was 0.014 eV (0.6% of their mean size) from canonical CCSD(T) on average, and at most 0.04 eV (3%), and bound every complex a little too weakly.", "water": "With outer waters, a water molecule's chemical potential is the step from (H₂O)₁₂ to (H₂O)₁₃, by the means of about 16 searches of each. Without them, it's that of one molecule in the continuum, at 55.34 mol/L.", "properties": "Charges, spins and Wiberg's bond orders are of ωB97M-V's orbitals in SMD, in intrinsic atomic orbitals that are built on the free atoms' Hartree–Fock orbitals. The frontier levels are that calculation's too, where the lowest empty one is often a diffuse state, and the dipole is about the centre of mass.", "tests": "Of 464 species that were searched again with twice the starts, 13 came out over 14 kJ/mol lower with outer waters, which is 2.5 powers of ten in a constant, and 13 as much higher. The largest fall was 25 kJ/mol. Of 925 searches of outer waters on ions that had several, 1 ended over 25 kJ/mol above their middle one, or the lower of two. Such a stray is left out, but wouldn't be noticed in a complex with a ligand, which nearly always has only one. In 189 reactions with no outer waters, ωB97M-V/def2-QZVPPD was 2.9 kJ/mol from the main method on average (4.2% of their free energies' mean size). In 189 reactions with no outer waters, ωB97M-V by Psi4 was 0.9 kJ/mol from the main method on average (1.3% of their free energies' mean size).", "runs": "The runs below include those on rival forms, whose warnings needn't apply to the forms that are used."}, "results": [{"model": "with 12 outer waters", "equation": "[Cu(H₂O)₄]⁺ + C₅H₅N ⇌ [Cu(C₅H₅N)(H₂O)₂]⁺ + 2 H₂O", "known_error": "Against 553 binding constants that were measured, or follow from measured constants, ωB97M-V's values with 12 outer waters were 2.5 powers of ten off on average (50% of their mean size), with a mean error of +1.8. The other methods' average misses were: PBE0-D3(BJ) 3.3, r²SCAN-D4 2.9, CCSD(T) 2.5 (on 131). Between like-charged cases that differ only in the ion or the ligand, the 2741 changes were off by 67% of their measured mean size, and 92% of the 1754 of a power of ten or more had the right sign. Within one oxidation state, the 2708 changes were off by 67% of their measured mean size, and 92% of the 1736 of a power of ten or more had the right sign. The check of ωB97M-V, whose marks were 2 powers of ten, 50% and 85%, was missed. For the 270 with a ligand that we class, like this one, as binding by one donor, the mean error was +0.3, with a standard deviation of 1.9. For the 8 with this case's charges, the mean error was +0.3, with a standard deviation of 1.5. For the 5 with this ion, the mean error was −1.1, with a standard deviation of 1.3. Too few have this ligand to give an error for those.", "scatter": "Independent searches of one solute's outer waters scatter by about 6 kJ/mol, which here is a standard deviation of about 1.4 in the value.", "log₁₀ K of binding": {"ωB97M-V": 4.4, "PBE0-D3(BJ)": 5.8, "r²SCAN-D4": 6.6, "CCSD(T)": 7.4}, "agreement": "The 4 methods agree in sign, and span 3.0, or 68% of ωB97M-V's value. They share the structures and the model of the water, whose errors aren't in that spread."}, {"model": "with no outer waters", "equation": "[Cu(H₂O)₄]⁺ + C₅H₅N ⇌ [Cu(C₅H₅N)(H₂O)₂]⁺ + 2 H₂O", "known_error": "Against 553 binding constants that were measured, or follow from measured constants, ωB97M-V's values with no outer waters were 9.3 powers of ten off on average (185% of their mean size), with a mean error of +9.3. The other methods' average misses were: PBE0-D3(BJ) 10.0, r²SCAN-D4 10.1, LC-ωPBE-D3(BJ) 10.4, CCSD(T) 9.1 (on 188). Between like-charged cases that differ only in the ion or the ligand, the 2741 changes were off by 121% of their measured mean size, and 93% of the 1754 of a power of ten or more had the right sign. Within one oxidation state, the 2708 changes were off by 120% of their measured mean size, and 93% of the 1736 of a power of ten or more had the right sign. The check of ωB97M-V, whose marks were 2 powers of ten, 50% and 85%, was missed. For the 270 with a ligand that we class, like this one, as binding by one donor, the mean error was +6.9, with a standard deviation of 5.1. For the 8 with this case's charges, the mean error was +3.2, with a standard deviation of 1.3. For the 5 with this ion, the mean error was +1.9, with a standard deviation of 2.8. Too few have this ligand to give an error for those.", "log₁₀ K of binding": {"ωB97M-V": 5.4, "PBE0-D3(BJ)": 6.7, "r²SCAN-D4": 7.9, "LC-ωPBE-D3(BJ)": 7.5, "CCSD(T)": 8.4}, "agreement": "The 5 methods agree in sign, and span 3.0, or 56% of ωB97M-V's value. They share the structures and the model of the water, whose errors aren't in that spread.", "in_another_continuum": {"ωB97M-V in C-PCM": 4.8}}], "free_energy's_parts_kJ_per_mol": {"ωB97M-V energy in a vacuum": -21.5, "ωB97M-V SMD solvation": -6.9, "B3LYP-D4 nuclear motion, with spin and symmetry": -2.6, "total with no outer waters": -31.1, "ωB97M-V change to the model with outer waters": 5.7, "total with 12 outer waters": -25.3}, "second_search": {"about": "The species were searched again, with twice the starts and other random numbers, and their outer waters once more. The record's other values are the first search's.", "equation": "[Cu(H₂O)₄]⁺ + C₅H₅N ⇌ [Cu(C₅H₅N)(H₂O)₃]⁺ + H₂O", "ωB97M-V's log₁₀ K of binding": {"with 12 outer waters": 4.6, "with no outer waters": 4.6}, "ωB97M-V_free_energy_above_the_first_search's_form_with_no_outer_waters_kJ_per_mol": {"[Cu(H₂O)₄]⁺": 2.0, "C₅H₅N": 0.0, "[Cu(C₅H₅N)(H₂O)₂]⁺": 7.1}}, "species": [{"species": "[Cu(H₂O)₄]⁺", "spin": "singlet", "coordination_number": 4, "shape": "tetrahedral", "bonds_to_the_centre": [{"donor": "H₂O", "B3LYP-D4_lengths_Å": [2.13, 2.135, 2.158, 2.171], "ωB97M-V_bond_orders": [0.12, 0.11, 0.1, 0.1]}], "ωB97M-V_charges_e": {"Cu": 0.76, "H₂O, on average": 0.06}, "most_positive_proton": {"on": "O", "ωB97M-V_charge_e": 0.43, "B3LYP-D4_bond_length_Å": 0.97}, "ωB97M-V_levels_eV": {"highest filled": -8.526, "lowest empty": 0.333}, "ωB97M-V_dipole_D": 4.19, "ωB97M-V_SMD_solvation_energy_kJ_per_mol": -285.2, "CCSD_T1_diagnostic": 0.0129, "B3LYP-D4_zero_point_energy_kJ_per_mol": 247.7, "B3LYP-D4_symmetric_stretch_of_the_bonds_to_the_centre_cm⁻¹": 277, "symmetry_number": 12, "searched": {"relaxations by the learned potential": 264, "constitutions ranked by DFT": 9, "forms that DFT began to relax": 6}, "other_forms": [{"form": "[Cu(H₂O)₃]⁺", "spin": "singlet", "shape": "T-shaped", "donors": {"H₂O": 3}, "free_energy_above_it_with_no_outer_waters_kJ_per_mol": {"ωB97M-V": -3.2, "PBE0-D3(BJ)": -3.8, "r²SCAN-D4": -4.4, "LC-ωPBE-D3(BJ)": -6.5}}, {"form": "[Cu(H₂O)₂]⁺", "spin": "singlet", "shape": "linear", "donors": {"H₂O": 2}, "free_energy_above_it_with_no_outer_waters_kJ_per_mol": {"ωB97M-V": -0.9, "PBE0-D3(BJ)": -2.3, "r²SCAN-D4": 0.8, "LC-ωPBE-D3(BJ)": -6.2}}], "forms_compared_with_outer_waters": {"about": "Each is from its own search, and as DFT left it. Their free energies are by ωB97M-V and the learned potential's vibrations, and are unsure by about 10 kJ/mol. ", "forms": [{"form": "[Cu(H₂O)₄]⁺", "spin": "singlet", "shape": "tetrahedral", "donors": {"H₂O": 4}, "free_energy_kJ_per_mol": 0}, {"form": "[Cu(H₂O)₃]⁺", "spin": "singlet", "shape": "trigonal planar", "donors": {"H₂O": 3}, "free_energy_kJ_per_mol": 6}]}, "its_clusters_with_outer_waters": [{"hydrogen_bonds_given_to_the_outer_waters": 8, "hydrogen_bonds_taken_from_them": 4, "ωB97M-V_charge_on_them_e": 0.31, "B3LYP-D4_bonds_to_the_centre_Å": {"H₂O": [2.062, 2.175, 2.176, 2.201]}, "ωB97M-V_chemical_potential_less_that_with_no_outer_waters_kJ_per_mol": -1.8}, {"hydrogen_bonds_given_to_the_outer_waters": 8, "hydrogen_bonds_taken_from_them": 4, "ωB97M-V_charge_on_them_e": 0.32, "B3LYP-D4_bonds_to_the_centre_Å": {"H₂O": [2.064, 2.183, 2.183, 2.208]}, "ωB97M-V_chemical_potential_less_that_with_no_outer_waters_kJ_per_mol": -3.8}]}, {"species": "C₅H₅N", "spin": "singlet", "ωB97M-V_most_negative_donor's_charge_e": -0.41, "ωB97M-V_levels_eV": {"highest filled": -9.622, "lowest empty": 1.202}, "ωB97M-V_dipole_D": 3.32, "ωB97M-V_SMD_solvation_energy_kJ_per_mol": -19.4, "CCSD_T1_diagnostic": 0.0114, "B3LYP-D4_zero_point_energy_kJ_per_mol": 232.2, "symmetry_number": 2, "searched": {"relaxations by the learned potential": 88, "constitutions ranked by DFT": 1, "forms that DFT began to relax": 1}, "its_clusters_with_outer_waters": [{"hydrogen_bonds_given_to_the_outer_waters": 0, "hydrogen_bonds_taken_from_them": 1, "ωB97M-V_charge_on_them_e": -0.12, "ωB97M-V_chemical_potential_less_that_with_no_outer_waters_kJ_per_mol": 17.3}, {"hydrogen_bonds_given_to_the_outer_waters": 0, "hydrogen_bonds_taken_from_them": 1, "ωB97M-V_charge_on_them_e": -0.11, "ωB97M-V_chemical_potential_less_that_with_no_outer_waters_kJ_per_mol": 18.2}, {"hydrogen_bonds_given_to_the_outer_waters": 0, "hydrogen_bonds_taken_from_them": 2, "ωB97M-V_charge_on_them_e": -0.12, "ωB97M-V_chemical_potential_less_that_with_no_outer_waters_kJ_per_mol": 18.0}]}, {"species": "[Cu(C₅H₅N)(H₂O)₂]⁺", "spin": "singlet", "coordination_number": 3, "shape": "distorted T-shaped", "opposite_each_other": ["H₂O and ring N of C₅H₅N"], "bonds_to_the_centre": [{"donor": "ring N of C₅H₅N", "B3LYP-D4_lengths_Å": [1.926], "ωB97M-V_bond_orders": [0.26]}, {"donor": "H₂O", "B3LYP-D4_lengths_Å": [1.986, 2.28], "ωB97M-V_bond_orders": [0.16, 0.07]}], "ωB97M-V_charges_e": {"Cu": 0.74, "C₅H₅N": 0.13, "H₂O, on average": 0.07}, "most_positive_proton": {"on": "O", "ωB97M-V_charge_e": 0.441, "B3LYP-D4_bond_length_Å": 0.971}, "ωB97M-V_levels_eV": {"highest filled": -8.855, "lowest empty": 0.522}, "ωB97M-V_dipole_D": 5.16, "ωB97M-V_SMD_solvation_energy_kJ_per_mol": -249.9, "CCSD_T1_diagnostic": 0.0154, "B3LYP-D4_zero_point_energy_kJ_per_mol": 364.2, "symmetry_number": 1, "searched": {"relaxations by the learned potential": 176, "constitutions ranked by DFT": 4, "forms that DFT began to relax": 9}, "other_forms": [{"form": "[Cu(C₅H₅N)(H₂O)₃]⁺", "spin": "singlet", "shape": "tetrahedral", "donors": {"ring N of C₅H₅N": 1, "H₂O": 3}, "free_energy_above_it_with_no_outer_waters_kJ_per_mol": {"ωB97M-V": 7.8, "PBE0-D3(BJ)": 8.3, "r²SCAN-D4": 3.0, "LC-ωPBE-D3(BJ)": 10.4}}, {"form": "[Cu(C₅H₅N)(H₂O)]⁺", "spin": "singlet", "shape": "linear", "donors": {"ring N of C₅H₅N": 1, "H₂O": 1}, "free_energy_above_it_with_no_outer_waters_kJ_per_mol": {"ωB97M-V": -3.2, "PBE0-D3(BJ)": -4.4, "r²SCAN-D4": 1.0, "LC-ωPBE-D3(BJ)": -5.4}}], "B3LYP-D4_harmonic_wavenumbers_cm⁻¹": "16 53 62 76 96 114 141 173 196 233 321 377 397 406 434 444 591 660 663 708 776 892 974 1017 1042 1048 1056 1085 1092 1149 1224 1318 1373 1474 1510 1578 1581 1625 1658 3201 3213 3216 3223 3228 3748 3760 3820 3840", "B3LYP-D4_atoms_Å": "Cu 0.000 0.000 0.000; C 1.311 1.767 -1.812; C 2.153 2.791 -2.238; C 2.878 3.509 -1.285; C 2.732 3.176 0.064; C 1.869 2.141 0.412; N 1.168 1.445 -0.509; H 0.729 1.184 -2.528; H 2.233 3.014 -3.303; H 3.547 4.318 -1.589; H 3.277 3.708 0.845; H 1.727 1.853 1.456; O -0.359 -1.374 -1.784; O -1.105 -1.202 1.130; H -0.254 -0.941 -2.646; H -1.251 -1.757 -1.806; H -1.800 -1.690 0.656; H -1.541 -0.806 1.902", "forms_compared_with_outer_waters": {"about": "Each is from its own search, and as DFT left it. Their free energies are by ωB97M-V and the learned potential's vibrations, and are unsure by about 10 kJ/mol. ", "forms": [{"form": "[Cu(C₅H₅N)(H₂O)₂]⁺", "spin": "singlet", "shape": "T-shaped", "donors": {"ring N of C₅H₅N": 1, "H₂O": 2}, "free_energy_kJ_per_mol": 0}, {"form": "[Cu(C₅H₅N)(H₂O)₃]⁺", "spin": "singlet", "shape": "tetrahedral", "donors": {"ring N of C₅H₅N": 1, "H₂O": 3}, "free_energy_kJ_per_mol": 2}]}, "its_clusters_with_outer_waters": [{"hydrogen_bonds_given_to_the_outer_waters": 4, "hydrogen_bonds_taken_from_them": 2, "ωB97M-V_charge_on_them_e": 0.2, "B3LYP-D4_bonds_to_the_centre_Å": {"ring N of C₅H₅N": [1.924], "H₂O": [1.945, 2.329]}, "ωB97M-V_chemical_potential_less_that_with_no_outer_waters_kJ_per_mol": 2.7}], "the_first_cluster's_B3LYP-D4_atoms_Å": "Cu 0.000 0.000 0.000; C 2.465 1.191 -0.741; C 3.493 2.128 -0.776; C 3.353 3.312 -0.047; C 2.184 3.513 0.690; C 1.201 2.527 0.678; N 1.337 1.383 -0.026; H 2.539 0.256 -1.295; H 4.386 1.924 -1.369; H 4.143 4.066 -0.054; H 2.028 4.422 1.273; H 0.277 2.646 1.245; O 0.560 -1.373 -1.796; O -1.400 -1.250 0.510; H 0.773 -0.879 -2.629; H -0.238 -1.919 -1.960; H -1.708 -1.850 -0.217; H -2.159 -1.057 1.140; O -2.068 -2.745 4.026; H -1.261 -2.884 3.474; H -2.521 -3.602 4.032; O -0.920 -5.332 -0.863; H -1.531 -5.779 -0.258; H -0.118 -5.132 -0.318; O -5.785 -1.607 1.476; H -5.859 -1.543 0.511; H -5.996 -2.534 1.673; O 0.102 -2.755 2.323; H 0.466 -3.535 1.846; H -0.411 -2.269 1.637; O 1.270 -4.638 0.633; H 1.835 -3.941 0.207; H 1.878 -5.333 0.926; O 4.008 0.101 -3.778; H 4.439 -0.253 -4.570; H 4.310 -0.484 -3.037; O 4.806 -1.447 -1.667; H 5.379 -2.182 -1.932; H 4.033 -1.872 -1.214; O 2.459 -1.301 2.087; H 1.597 -1.739 2.285; H 2.259 -0.353 2.058; O 1.284 0.092 -3.959; H 2.276 0.083 -3.935; H 1.048 -0.306 -4.810; O -3.241 -0.864 2.338; H -4.135 -1.158 2.048; H -2.930 -1.543 2.983; O 2.610 -2.490 -0.402; H 1.873 -2.098 -0.935; H 2.603 -1.987 0.449; O -1.763 -2.875 -1.591; H -1.528 -3.813 -1.354; H -2.541 -2.921 -2.166"}], "run_times": ["a search by a learned potential (OrbMol-v2, with a cheap continuum), with single points by B3LYP-D4 in C-PCM water in PySCF, 3 runs (3 to 16 atoms): 18 to 95 s each on 8 vCPUs (AMD EPYC).", "relaxation of the likeliest forms by B3LYP-D4 in C-PCM water, in PySCF, 4 runs (3 to 13 atoms): 17 to 305 s each on 4 vCPUs (AMD EPYC).", "a search by a learned potential (OrbMol-v2, with a cheap continuum), with single points and forces by B3LYP-D4 in C-PCM water in PySCF, 3 runs (11 to 21 atoms): 83 to 403 s each on 8 vCPUs (AMD EPYC).", "vibrations by B3LYP-D4 in C-PCM water, in PySCF, 9 runs (3 to 13 atoms): 5 to 252 s each on 4 vCPUs (AMD EPYC, Intel Xeon).", "def2-TZVPD single points in PySCF, in four functionals in SMD water, and in ωB97M-V also in C-PCM and a vacuum, 18 runs (3 to 21 atoms): 11 to 946 s each on 4 vCPUs (AMD EPYC, Intel Xeon).", "a search of outer waters by a learned potential (OrbMol-v2, with a cheap continuum), 14 runs (46 to 57 atoms): 643 to 1,322 s each on 32 vCPUs (AMD EPYC).", "relaxation with outer waters by B3LYP-D4 in C-PCM water, in PySCF, 14 runs (46 to 57 atoms): 387 to 1,534 s each on 16 vCPUs (AMD EPYC, Intel Xeon).", "def2-TZVPD single points in PySCF, in three functionals in SMD water, 12 runs (46 to 54 atoms): 637 to 1,660 s each on 16 vCPUs (AMD EPYC, Intel Xeon).", "vibrations with outer waters by B3LYP-D4 in C-PCM water, in PySCF, 14 runs (47 to 57 atoms): 1,017 to 3,724 s each on 32 vCPUs (AMD EPYC, Intel Xeon).", "relaxation of the likeliest forms by B3LYP-D4 in C-PCM water, in PySCF, 4 runs (7 to 21 atoms): 47 to 825 s each on 8 vCPUs (AMD EPYC, Intel Xeon).", "vibrations by B3LYP-D4 in C-PCM water, in PySCF, 6 runs (15 to 21 atoms): 155 to 567 s each on 16 vCPUs (AMD EPYC).", "def2-TZVPD single points in PySCF, in three functionals in SMD water, 2 runs (57 atoms): 1,120 to 1,149 s each on 32 vCPUs (AMD EPYC).", "a search by a learned potential (OrbMol-v2, with a cheap continuum), with single points by B3LYP-D4 in C-PCM water in PySCF (16 atoms): 84 s on 16 vCPUs (AMD EPYC).", "a search by a learned potential (OrbMol-v2, with a cheap continuum), with single points and forces by B3LYP-D4 in C-PCM water in PySCF, 2 runs (16 to 21 atoms): 69 to 251 s each on 16 vCPUs (Intel Xeon)."]}